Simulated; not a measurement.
{"formula": "KIn2UCl8", "space_group": "P2/m", "property": "band gap", "method": {"name": "HSE06, without phonons or spin–orbit coupling", "program": "dft", "known_error": "We have no test on such magnets, and in our tests on four magnetic dioxides of actinides HSE06 missed the measured gap by 0.3 eV on average."}, "notes": ["Spin–orbit coupling, which is left out, splits a partly filled f shell, and may change this gap markedly.", "Coordinates of k are in the reciprocal axes of the conventional cell.", "The remaining notes are on the crystal's structure and ground state.", "A partly filled 5f shell has several states in r²SCAN, and a calculation can end in one that is up to 0.1 eV per atom above the lowest, with another gap and another ranking of the magnetic orders. In our tests against measurement, r²SCAN bound uranium's fluorides and chlorides too strongly, by 0.06 to 0.24 eV per atom, and most at its highest valences.", "The ground state's moments on uranium are the spins alone, without the orbital moments that spin–orbit coupling brings. The real moments on uranium, and their order, may be quite different, or they may vanish.", "r²SCAN puts the filled 5f levels of uranium too high and the empty ones too low, so the real gap may be much wider than r²SCAN's, as it was by 1.5 to 2 eV in our tests of three dioxides.", "r²SCAN+rVV10 can choose the wrong magnetic order, or give one to a crystal that really has none."], "caution": "The crystal's structure or ground state is in some doubt; see the notes after the results.", "values": {"band_gap_eV": 1.14, "gap_type": "direct", "valence_top_at": "zone-boundary point k = (0.5, 0, −0.5)", "conduction_bottom_at": "zone-boundary point k = (0.5, 0, −0.5)", "least_direct_gap_eV": 1.14, "band_gap_with_spin_orbit_eV": null}, "structure": {"cell": {"a": 5.878, "b": 9.105, "c": 7.47, "beta": 105.89}, "sites": [["K", "1a", 0, 0, 0], ["In", "2l", 0.5, 0.229, 0.5], ["U", "1b", 0, 0.5, 0], ["Cl", "2m", 0.5127, 0, 0.2563], ["Cl", "2n", 0.4208, 0.5, 0.1963], ["Cl", "4o", 0.0569, 0.2967, 0.7779]], "relaxed_in": "r²SCAN+rVV10", "starting_structure": "a calculated one from the Alexandria database"}, "ground_state": {"method": "r²SCAN+rVV10", "program": "dft", "energy_above_hull_meV_per_atom": 151, "band_gap_eV": 0.55, "band_gap_with_spin_orbit_eV": 0.53, "magnetic_order": "ferromagnetic", "kind_of_order_is_decided_in_this_method": false}, "notes_on_the_results": {"notes": ["Both edges belong to the majority spin.", "The valence bands are as high at a point near k = (0.26, 0, −0.39), to within 0.01 eV.", "The conduction bands are as low at the zone-boundary point k = (0.5, 0.5, −0.5), to within 0.01 eV.", "HSE06 with spin–orbit coupling isn't set up here for magnets. The change that the coupling makes in r²SCAN+rVV10 would leave a gap of 1.12 eV, but what it does to this partly filled shell there needn't hold in HSE06.", "The remaining notes are on the crystal's structure and ground state.", "The crystal's relaxation moved far from the starting structure.", "The crystal's strongest bonds, judged by their lengths, formed layers before its relaxation, and now form a three-dimensional network.", "The magnetic order is undecided, since the lowest states are too close to rank with confidence."]}, "run_times": {"this_property": ["HSE06 single point with band energies, 2 runs (12 atoms, 24 k-points, bands at 6 k-points, spin-polarised): 6.8 to 13 min each on 16 vCPUs.", "PBEsol+U single point, 3 runs (12 atoms, 6 k-points, spin-polarised): 15 to 64 s each on 4 vCPUs (Intel Xeon), summing to 1.8 min.", "PBEsol+U search for the lowest filling of the orbitals (12 atoms, 6 k-points, spin-polarised, light settings): 3.5 min on 4 vCPUs (Intel Xeon).", "Together these used 5.7 vCPU-hours."]}}